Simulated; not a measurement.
{"formula": "Sr2ScPd4Ge3", "space_group": "P-4m2", "property": "plasma frequency and Fermi velocity", "method": {"name": "r²SCAN", "program": "The DFT code and BoltzTraP2 26.3.1", "known_error": "In our tests on 28 metals, its plasma frequencies missed the measured ones by 13% in the median and were mostly too high, most of all in the magnets Fe and FeSn, at 1.7 and 2.6 times the measured."}, "notes": ["BoltzTraP2 interpolated the bands from 654 irreducible k-points. The sums over the Fermi surface are at 300 K, without spin–orbit coupling. The plasma frequency is Drude's, unscreened. All electrons are taken to have one mean free path λ, which isn't calculated. Correlations that make electrons heavier are left out."], "values": {"plasma_frequency_eV": 3.53, "rms_fermi_velocity_1e5_m_per_s": 4.67, "resistivity_times_mean_free_path_1e-16_ohm_m2": 19.0, "lowest_plasma_frequency_eV": 2.28, "highest_plasma_frequency_eV": 4.02, "resistivity_times_mean_free_path_along_best_axis_1e-16_ohm_m2": 14.7, "resistivity_times_mean_free_path_along_worst_axis_1e-16_ohm_m2": 45.8}, "structure": {"cell": {"a": 4.317, "c": 10.89}, "sites": [["Sr", "2g", 0, 0.5, 0.2634], ["Sc", "1a", 0, 0, 0], ["Pd", "1c", 0.5, 0.5, 0.5], ["Pd", "1d", 0, 0, 0.5], ["Pd", "2g", 0, 0.5, 0.8536], ["Ge", "1b", 0.5, 0.5, 0], ["Ge", "2g", 0, 0.5, 0.6218]], "relaxed_in": "r²SCAN", "starting_structure": "a calculated one from the Alexandria database"}, "ground_state": {"method": "r²SCAN", "program": "dft", "energy_above_hull_meV_per_atom": 55, "magnetic_order": "none"}, "notes_on_the_results": {"notes": ["The plasma frequency is 4.02 eV in the ab plane and 2.28 along c, with a root mean square of 3.53. On their own k-mesh, these sums have 0.44 states per eV and atom at the Fermi level.", "The resistivity times λ is 14.7 × 10⁻¹⁶ Ω m² in the ab plane and 45.8 along c, with a harmonic mean of 19.0."]}, "run_times": {"this_property": ["r²SCAN single point with band energies (10 atoms, 256 k-points, bands at 50 k-points): 39 s on 4 vCPUs (AMD EPYC).", "r²SCAN single point with band energies, 6 runs (10 atoms, 256 k-points): from 15 s (bands at 105 k-points) to 39 s (bands at 320 k-points) on 16 vCPUs (AMD EPYC), summing to 2.9 min.", "BoltzTraP2, band interpolation and Boltzmann transport, 4 runs (10 atoms, 7 bands): from 5 s (50 irreducible k-points) to 6 s (654 irreducible k-points) on 4 vCPUs (AMD EPYC), summing to 21 s.", "Together these used 51 vCPU-minutes."]}}